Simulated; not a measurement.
{"formula": "CoRhTe6", "space_group": "R-3", "property": "orbital make-up of the electronic states", "method": {"name": "r²SCAN, with Löwdin's projections of the states", "program": "our DFT code", "known_error": "In our tests on 61 crystals, our DFT code and VASP agreed within 0.05 eV on a centre and 1 point on a share nine times in ten, but another choice of orbitals often changes a share by 10 to 60% of itself, and typically moves a centre by 0.1 eV, or by 0.3 for an early metal's d and 0.7 for a metal's p."}, "notes": ["Our DFT code projects the states on free atoms' orbitals, made orthogonal by Löwdin's method, and our own script averages over energy, so counts and shares are approximate.", "A shell's centre is the mean energy of the middle 80% of its filled states, over all its element's atoms, and its marks are the means around their 10% and 90% points. Its count includes its share of the bonds, so a formally empty shell has one too.", "Energies are from the Fermi level, and states are counted down to −12 eV, or −17 for Te 5s and Te 5p. A shell may have gaps between its marks, so its centre is a mean and needn't be a level. Weight in a distant band can pull a mark far out, and the centre too.", "Densities of states are of both spins, and are converged to about 5%, except beside narrow peaks and in dips. Those at the Fermi level are averaged over about 0.1 eV, so beside a steep edge they take in its tail.", "The rest of the states lies in shells that aren't named, such as most elements' outer s, or in no orbital, as between the atoms. Most metals' empty p shells aren't projected on, so their neighbours' counts and shares take in part of that weight.", "These states are calculated without spin–orbit coupling, which would split Te 5p."], "values": {"filled_shells": {"Co 3d": {"electrons_per_atom": 8.0, "centre_eV": -1.98, "lower_mark_eV": -3.8, "upper_mark_eV": -0.9}, "Rh 4d": {"electrons_per_atom": 8.3, "centre_eV": -3.01, "lower_mark_eV": -5.2, "upper_mark_eV": -1.5}, "Te 5s": {"electrons_per_atom": 1.9, "centre_eV": -11.61, "lower_mark_eV": -13.1, "upper_mark_eV": -7.3}, "Te 5p": {"electrons_per_atom": 4.1, "centre_eV": -3.4, "lower_mark_eV": -6.2, "upper_mark_eV": -0.9}}, "states_at_the_fermi_level_per_eV_per_atom": 0.38, "mean_states_per_eV_per_atom_in_ranges_from_the_fermi_level": {"−1.5 to 0 eV": 0.7, "−0.3 to 0 eV": 0.45, "0 to 0.3 eV": 0.4, "0 to 1.5 eV": 0.61}, "shares_at_the_fermi_level_percent": {"Te 5p": 69, "Co 3d": 14, "Rh 4d": 9, "Te 5s": 5, "the rest": 3}, "states_at_the_fermi_level_per_eV_per_atom_of_its_element": {"Co 3d": 0.41, "Rh 4d": 0.28, "Te 5s": 0.025, "Te 5p": 0.34}}, "structure": {"cell": {"a": 6.512, "c": 15.81}, "sites": [["Co", "3a", 0, 0, 0], ["Rh", "3b", 0, 0, 0.5], ["Te", "18f", 0.0112, 0.317, 0.7495]], "relaxed_in": "r²SCAN", "starting_structure": "a calculated one from the Alexandria database"}, "ground_state": {"method": "r²SCAN", "program": "our DFT code", "energy_above_hull_meV_per_atom": 85, "magnetic_order": "none"}, "notes_on_the_results": {"notes": ["Within 1.5 eV of the Fermi level the density of states, per eV and atom and averaged over about 0.1 eV, is highest (1.29) at the lower end of that range. Within 1.5 eV of the Fermi level it is lowest (0.35) at +0.05 eV."]}, "run_times": {"this_property": ["Our DFT code, r²SCAN single point with density of states (8 atoms, 7×7×7 k-mesh, 13×13×13 k-mesh for the density of states): 29 s on 16 vCPUs (AMD EPYC)."]}}